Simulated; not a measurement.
{"formula": "BaTe3", "space_group": "P-42_1m", "property": "point defect", "of": {"defect": "Te vacancy", "site": ["Te", "4e", 0.2001, 0.7001, 0.4961]}, "method": {"name": "r²SCAN+rVV10 supercell at one k-point, searched from several starting structures in PBEsol, corrected for its size, and set against HSE06's band edges", "program": "VASP 6.6.1, with our DFT code for the band edges and the permittivity, and pydefect 0.10.1 for the correction", "known_error": "Seven anion vacancies' levels were 0.6 eV from measured ones on average; formation energies were 0.5 eV off for Schottky and Frenkel pairs, nearly all in halides, and a like calculation of neutral oxygen vacancies was 0.8 eV off."}, "notes": ["Charges from +2 to −2 were calculated, in a supercell of 48 atoms whose images lie 11.3 Å apart. There, at one mean-value k-point, away from Γ, VASP relaxed 17 defect structures with PBEsol, and then, with r²SCAN+rVV10, the best at each charge that the defect held. A relaxation stops, often at its first step in the second functional, once it is predicted to gain under 4 meV more in the first or 8 meV in the second, and that gain is counted. One that runs out of steps may have up to 50 meV left. The size correction (after Kumagai and Oba) uses a static permittivity of 20 to 25 by axis. Of two sites it is on the one that is lowest at a charge of 0, by 0.58 eV in PBEsol. Its other charges were started only there, and on another site its levels may differ.", "Only the nearest neighbours are listed, so longer bonds may be left out.", "The remaining notes are on the crystal's structure and ground state.", "Without spin–orbit coupling, a narrow gap in r²SCAN+rVV10 of a compound of Sb, Te, Hg or Tl can be too wide as well as too narrow."], "caution": "Some of these results are doubtful; see the notes after them.", "values": {"host_band_gap_eV": 1.5, "stable_charges": [2, 0, -2], "further_charges_may_be_stable": true, "transition_levels": [{"charges": "+2/0", "above_valence_band_eV": 0.34, "below_conduction_band_eV": 1.16}, {"charges": "0/-2", "above_valence_band_eV": 1.27, "below_conduction_band_eV": 0.23}], "formation_energy_with_fermi_level_at_valence_band_top_eV": {"+2": 0.26, "0": 0.94, "-1": 2.33, "-2": 3.48}, "formation_energy_with_fermi_level_in_mid_gap_eV": 0.94, "growth_for_these_energies": {"favours_the_defect": "most", "chemical_potentials_from_elements_at_0_K_eV": {"Te": -0.04}, "in_equilibrium_with": ["solid BaTe₂ from the Materials Project"]}, "opposite_growth": {"chemical_potentials_from_elements_at_0_K_eV": {"Te": 0.0}, "in_equilibrium_with": ["elemental Te"], "adds_to_formation_energy_eV": 0.04}, "capture_of_a_carrier": {"charge_before": -2, "captures": "hole", "zero_phonon_line_eV": 1.15, "relaxation_energy_eV": 0.49, "mean_phonon_energy_meV": 5, "huang_rhys_factor": 94.4, "classical_barrier_to_nonradiative_capture_eV": 0.23, "emission_peak_if_radiative_eV": 0.66, "emission_width_at_300_K_eV": 0.37}}, "structure": {"cell": {"a": 7.967, "c": 4.415}, "sites": [["Ba", "2a", 0, 0, 0], ["Te", "2c", 0, 0.5, 0.1175], ["Te", "4e", 0.2001, 0.7001, 0.4961]], "relaxed_in": "r²SCAN+rVV10", "starting_structure": "a calculated one from the Materials Project"}, "ground_state": {"method": "r²SCAN+rVV10", "program": "our DFT code", "energy_above_hull_meV_per_atom": 0, "magnetic_order": "none"}, "notes_on_the_results": {"notes": ["Aligned by the mean electrostatic potential, HSE06's valence-band top lies 0.26 eV below r²SCAN+rVV10's, and its conduction-band bottom 0.19 eV above r²SCAN+rVV10's, whose gap is 1.05 eV with the supercell's settings. These values leave out spin–orbit coupling, which narrows the ground state's gap by 0.10 eV. Unless it is said below, a deep level stays put while those edges move, so its depth changes by that edge's shift.", "The level (+2/0) is where those two charges cross, but the charge +1 may be stable between them, since its electron might trap itself in so polar a crystal, and no distortion that would trap it was calculated. The charge of 0 may not be stable at all, since the state at a charge of +1 may lie lower. The level (0/−2) takes more than one electron at once (negative U), and there the charge −1 lies 0.12 eV higher.", "At a charge of 0, its nearest Te (at first 2.81 Å away) moves about 0.3 Å inwards. At a charge of +2, its nearest Te (at first 2.81 Å away) moves about 0.45 Å outwards. At a charge of −2, one Te atom nearby moves 1.4 Å, to lie between two empty sites, and then has 1 Te at 2.83 Å and 2 Ba at 3.42 Å.", "At a charge of −2 the defect can capture a hole from the valence-band top, which frees 1.15 eV. The atoms then move, by 12.8 amu^½ Å in mass-weighted distance, and give 0.49 eV to phonons, so the emission peaks at 0.66 eV. Of that relaxation, 0.07 eV is the correction for the cell's size, mostly for the ions' polarisation beyond it. The motion and its forces are only those within the cell. By the forces that set off that motion, the phonons' mean energy is 5 meV, and so the Huang–Rhys factor is 94. That makes the band 0.12 eV wide at half its height in the cold, and 0.37 eV at 300 K. The two states' parabolas cross 0.23 eV up, which is the classical barrier to capture without light. Any error in HSE06's gap passes into these energies. This capture is at the level (−1/−2), 1.15 eV above the valence-band top and 0.35 eV below the conduction-band bottom. That isn't among the levels above, since the state at a charge of −1 misses being stable by 0.12 eV where it comes nearest. In that state, with one unpaired electron and 77% of the atoms' spin on two Te, its nearest Te (at first 2.81 Å away) moves about 0.2 Å inwards. Stiff modes rule the phonons' mean energy, so the Huang–Rhys factor is a lower bound. In our tests in GaN, this method's emission peaks were 0.15 to 0.9 eV too low.", "That near the conduction-band bottom, and at so high a charge, (0/−2) may not lie in the gap at all, given the error of the correction for the cell's size.", "These further numbers aren't settled. With a calculated band mass of 0.58 free-electron masses, a hydrogen-like model would bind the electron at a charge of +1 by roughly 0.069 eV.", "A separate search, for the crystal's doping limits, found this defect lower, with a formation energy at the valence-band top of 2.93 eV at a charge of −2, though perhaps on another site. So a stable charge or a level may be missing or wrong here."]}, "run_times": {"this_property": ["Our DFT code, r²SCAN single point, 2 runs (8 atoms): 7 s (45 k-points) and 15 s (160 k-points) on 4 vCPUs (AMD EPYC).", "Our DFT code, r²SCAN single point with band energies, 5 runs (8 atoms): from 9 s (45 k-points, bands at 13 k-points) to 17 s (45 k-points, bands at 41 k-points) on 4 vCPUs, summing to 69 s.", "Our DFT code, HSE06 single point with band energies (8 atoms, 54 k-points, bands at 6 k-points): 2.2 min on 16 vCPUs (AMD EPYC).", "Our DFT code, r²SCAN DFPT Γ-point phonons, permittivity and Born charges with their ground state (8 atoms, 80 k-points, further k-points of its own for the field's response): 3.0 min on 4 vCPUs (Intel Xeon 6975P-C).", "pydefect, finite-size charge corrections, 17 runs: 2 to 3 s each on 4 vCPUs, summing to 36 s.", "Its runs, timed or not, include those on the perfect crystal, and any on an element, but not those behind its hull of competing phases."]}}